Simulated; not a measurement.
{"formula": "Ba2SnS4", "space_group": "Pna2_1", "property": "effective masses", "method": {"name": "r²SCAN+rVV10 without spin–orbit coupling or phonons, as the bare bands' conductivity masses, averaged over each edge's carriers at 300 K", "program": "The DFT code and BoltzTraP2 26.3.1"}, "notes": ["A carrier's mass is the harmonic mean over directions.", "The distance to the next band is the least at one k-point, among the states within 0.1 eV of the edge.", "A density-of-states mass gives the effective density of states at 300 K, and can lie under the conductivity mass where a band isn't parabolic.", "The remaining notes are on the crystal's structure and ground state.", "A real form can lie above another if it is made at high pressure or temperature. DFT can also misrank two forms, as r²SCAN puts rutile above anatase, and hcp Co above bcc.", "The gap in r²SCAN+rVV10 is typically 20 to 30% too narrow, by our tests."], "caution": "Some of these results are doubtful; see the notes after them.", "structure": {"cell": {"a": 17.811, "b": 7.398, "c": 12.62}, "sites": [["Ba", "4a", 0.0567, 0.2283, 0], ["Ba", "4a", 0.1264, 0.1959, 0.385], ["Ba", "4a", 0.1257, 0.7186, 0.7639], ["Ba", "4a", 0.1885, 0.6987, 0.1512], ["Sn", "4a", 0.0237, 0.2737, 0.6545], ["Sn", "4a", 0.2321, 0.7139, 0.4932], ["S", "4a", 0.0048, 0.0388, 0.7776], ["S", "4a", 0.0378, 0.4603, 0.2226], ["S", "4a", 0.0439, 0.7907, 0.9948], ["S", "4a", 0.1125, 0.8398, 0.5276], ["S", "4a", 0.149, 0.3557, 0.6169], ["S", "4a", 0.1985, 0.1392, 0.1515], ["S", "4a", 0.2022, 0.4828, 0.9366], ["S", "4a", 0.2482, 0.9974, 0.8571]], "relaxed_in": "r²SCAN+rVV10", "starting_structure": "a measured one from the Crystallography Open Database"}, "values": {"electron_mass_mₑ": 4.9, "electron_masses_by_direction_mₑ": {"along a": 3.3, "along b": 5.2, "along c": 8.8}, "electron_density_of_states_mass_mₑ": 2.9, "effective_density_of_conduction_states_at_300_K_per_cm3": 1.2e+20, "conduction_bottom_at": "Γ", "distance_to_the_next_conduction_band_eV": 0.0, "hole_mass_mₑ": 2.5, "hole_masses_by_direction_mₑ": {"along b": 1.2, "along c": 4.0, "along a": 7.7}, "hole_density_of_states_mass_mₑ": 2.1, "effective_density_of_valence_states_at_300_K_per_cm3": 7.8e+19, "valence_top_at": "Γ", "distance_to_the_next_valence_band_eV": 0.0}, "ground_state": {"method": "r²SCAN+rVV10", "program": "dft", "energy_above_hull_meV_per_atom": 14, "magnetic_order": "none"}, "notes_on_the_results": {"notes": ["The remaining notes are on the crystal's structure and ground state.", "The crystal lies 14 meV per atom above another structure of this formula, one from the Materials Project in space group P2_1/c."], "on_the_method": {"known_error": "We have no test on bands as narrow as its electrons', whose masses depend strongly on the functional, and whose real carriers often hop as small polarons, while in our tests the holes' masses of nine semiconductors were 13% off HSE06's."}}, "run_times": {"this_property": ["r²SCAN+rVV10 single point with band energies, 6 runs (56 atoms, 8 k-points): from 25 s (bands at 4 k-points) to 12 min (bands at 320 k-points) on 16 vCPUs (AMD EPYC), summing to 30 min.", "BoltzTraP2, band interpolation and Boltzmann transport (56 atoms, 26 bands, 127 irreducible k-points): 8 s on 4 vCPUs (AMD EPYC).", "Together these used 7.9 vCPU-hours."]}}